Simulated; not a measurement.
{"property": "XPS core-level shifts at a defect", "host": "diamond", "formula": "C", "space_group": "Fd-3m", "defect": "Sb on a site of C", "symbol": "Sb_C(+1)", "charge": 1, "series": ["Core-level shifts of the host's atoms around a guest on a site of C in diamond"], "method": "Every value is calculated by DFT, and not measured, in the plane-wave PAW program VASP 6.6.1. The cell has 216 sites, on a lattice from r²SCAN in our DFT code, with one mean-value k-point, a cutoff of 410 eV and the PAW files C and Sb_d_GW. The start is the lowest state of this charge in an earlier search of many sites, shapes and spins, in r²SCAN and HSE06. Its relaxation is in the meta-GGA r²SCAN, as a closed shell. That state's bonds, charges and core levels are used to choose at most three atoms, within 5.5 Å of the defect. On that structure, r²SCAN, the screened hybrid HSE06 and the GGA PBEsol give each one's binding energy as the difference of two total energies (ΔSCF), without and with a whole core hole. Its electron leaves the cell, the valence electrons relax, and the atoms and the other core electrons are held. The hole has no spin, and there is no spin–orbit coupling. Such an energy holds a constant of the PAW file, so only its shift is given, from a reference in the same supercell. Our own code aligns each cell with the perfect one by its far atoms' core levels, and takes out the potential of a charged defect's images, as Kumagai and Oba's point charges (Phys. Rev. B 89, 195205) in the crystal's calculated static permittivity. The warm-ups start from neutral atoms' density, which in a charged cell draws a harmless warning from VASP's mixer (BRMIX).", "definitions": "A positive shift is to a higher binding energy. It's that between two peaks of one sample, with one Fermi level, in the limit of few defects. A defect that moves the Fermi level also moves all the peaks together, which isn't counted. A charged defect's own potential is counted, with no screening by free carriers or by a nearby defect of the other sign. The initial-state part is from the Kohn–Sham core level in the ground state, and the screening part is the rest, which is negative where the electrons screen the hole better than at the reference. The final state is the one that an SCF with a closed shell reached, and there are no satellites, widths or intensities. Few atoms lie beside a dilute defect, so a shift doesn't show that its peak could be seen. A small v is a vacancy.", "lab_check": "This method missed its lab check, whose mark was a mean miss of 25%. On 36 shifts of a host's atom with one or two known bonds changed, r²SCAN's mean miss was 0.63 eV, or 56% of the measured shifts' mean size (59% in HSE06 and 52% in PBEsol). Of the 34 that were measured at 0.3 eV or more, it gave 33 the right sign and 1 almost no shift, but it gave the smaller shift of Si–H in silicon the wrong sign. All are lines of O, C, Si, Ge or As, so no metal's line was checked, and none was measured at a lone defect in a bulk crystal. They are of the same bond at a surface, at an interface or in a film, where its strain, screening and charge differ. Our shift was too large in 13 of the 14 where our defect was charged (mostly O–H), and too small in 15 of the 22 where it was neutral. On 6 shifts between two forms of a guest, mostly in heavily doped or implanted samples, r²SCAN's mean miss was 2.55 eV (89%), with every sign right. Most of that miss is from two shifts in SiO₂ between forms of opposite charge, which it made about 2.5 times too large.", "known_error": "In our tests in r²SCAN, a cell about twice as large moved 35 shifts at 16 charged defects by a mean 0.02 eV (1.5% of their mean size) and at most 0.08, and 12 shifts at 6 neutral ones by a mean 0.04 eV (6%) and at most 0.15, at a deep defect in silicon. A cutoff of 600 eV with harder PAW files for the light elements moved 20 shifts by a mean 0.01 eV (0.7%). Like atoms' core levels in the perfect cells differ by up to 0.04 eV, and mostly by under 0.01, so a shift of under 0.1 eV means little. Searching 47 defects again, with three times the random moves, found a state that was over 0.1 eV lower at 5 of their 154 stable charges (3%), all in oxides.", "notes": ["Sb's own line isn't given, as this defect is the reference for Sb's other forms in this crystal.", "With one k-point, atoms that should be alike beside a deep defect in silicon can differ in their places and shifts, and the most shifted of them is the one given. This host has shown the same error."], "lines": [{"line": "C 1s", "atom": "C5", "which": "the C whose bonds the defect changes most, or one of several such, which is on or near a site of its own, 1.9 Å from the nearest part of the defect", "neighbours_in_r²SCAN": "3 C at 1.51 Å and 1 Sb at 1.87 Å", "against": "the line of C in the perfect crystal", "shift_eV": {"r²SCAN": 0.18, "HSE06": 0.18, "PBEsol": 0.25}, "agreement_between_methods": "The three methods agree on the sign. They span 0.07 eV, or 34% of their mean size.", "parts_in_r²SCAN_eV": {"initial_state": 0.39, "screening": -0.21}, "alignment_and_images_included_in_r²SCAN_eV": 0.78, "reference_sites_in_r²SCAN": [{"neighbours": "4 C at 1.54 Å"}]}, {"line": "C 1s", "atom": "C6", "which": "of the C at and around the defect, the one with the largest initial-state shift, which is on or near a site of its own, 2.6 Å from the nearest part of the defect", "neighbours_in_r²SCAN": "4 C at 1.51 to 1.57 Å", "against": "the line of C in the perfect crystal", "shift_eV": {"r²SCAN": 1.02, "HSE06": 1.04, "PBEsol": 1.01}, "agreement_between_methods": "The three methods agree on the sign. They span 0.03 eV, or 3% of their mean size.", "parts_in_r²SCAN_eV": {"initial_state": 1.05, "screening": -0.03}, "alignment_and_images_included_in_r²SCAN_eV": 0.77, "reference_sites_in_r²SCAN": [{"neighbours": "4 C at 1.54 Å"}]}], "structure_in_r²SCAN": {"shape": "One Sb lies on a 4-fold site of C, with 4 C at 1.87 Å.", "largest_force_eV_per_Å": 0.01, "triplet_above_the_closed_shell_at_this_structure_and_k_point_eV": 4.86, "nearest_and_most_shifted_atoms": {"columns": "atom, x, y and z (Å from the defect's middle), and initial-state shift (eV; C 1s) from its own site in the perfect crystal, or for one of the defect's own atoms from its reference", "rows": ["Sb1 0.000 0.000 0.000 –", "C2 1.080 1.081 1.081 +0.37", "C3 -1.081 -1.080 1.081 +0.37", "C4 -1.081 1.081 -1.080 +0.37", "C5 1.081 -1.081 -1.081 +0.39", "C6 1.843 -1.842 -0.020 +1.05", "C7 1.843 -0.020 -1.843 +1.05", "C8 0.020 -1.843 -1.843 +1.05", "C9 -0.021 -1.842 1.844 +1.05", "C10 -0.021 1.844 -1.842 +1.05", "C11 1.843 1.844 0.021 +1.05", "C12 1.843 0.021 1.844 +1.05", "C13 -1.844 -1.842 0.021 +1.05", "C14 -1.844 0.021 -1.843 +1.05", "C15 -1.843 1.844 -0.019 +1.05", "C16 -1.844 -0.019 1.844 +1.05", "C17 0.019 1.844 1.844 +1.05"]}, "primitive_cell_Å": ["0.0000 1.7799 -1.7799", "-1.7799 -1.7799 0.0000", "0.0000 1.7799 1.7799"], "supercell_matrix": [[-3, 0, 3], [-3, 0, -3], [-3, -6, -3]], "nearest_image_Å": 10.7}, "run_times": ["r²SCAN relaxation in VASP, with core levels and a triplet's single point (216 atoms): 300 s on 16 vCPUs (AMD EPYC).", "r²SCAN relaxation of the perfect cell in VASP, with core levels and Bader charges (216 atoms): 156 s on 16 vCPUs (AMD EPYC).", "r²SCAN single point in VASP, and its Bader charges in critic2 (216 atoms): 141 s on 16 vCPUs (AMD EPYC).", "r²SCAN single points without a core hole and with each, in VASP, from a semilocal warm-up, 2 runs (216 atoms): 201 to 572 s each on 16 vCPUs (AMD EPYC).", "HSE06 single point without a core hole, in VASP, from a semilocal warm-up, 2 runs (216 atoms): 385 to 817 s each on 16 vCPUs (AMD EPYC).", "HSE06 single point with a core hole, in VASP, from a semilocal warm-up, 3 runs (216 atoms): 319 to 1,003 s each on 16 vCPUs (AMD EPYC, Intel Xeon).", "PBEsol single points without a core hole and with each, in VASP, from a semilocal warm-up, 2 runs (216 atoms): 126 to 156 s each on 16 vCPUs (AMD EPYC).", "PBEsol single point without a core hole, in VASP, from a semilocal warm-up (216 atoms): 80 s on 16 vCPUs (AMD EPYC)."]}